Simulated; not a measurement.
{"formula": "ScHf4N4", "space_group": "I4/m", "property": "plasma frequency and Fermi velocity", "method": {"name": "r²SCAN", "program": "The DFT code and BoltzTraP2 26.3.1", "known_error": "In our tests on 28 metals, its plasma frequencies missed the measured ones by 13% in the median and were mostly too high, most of all in the magnets Fe and FeSn, at 1.7 and 2.6 times the measured."}, "notes": ["BoltzTraP2 interpolated the bands from 644 irreducible k-points. The sums over the Fermi surface are at 300 K, without spin–orbit coupling. The plasma frequency is Drude's, unscreened. All electrons are taken to have one mean free path λ, which isn't calculated. Correlations that make electrons heavier are left out."], "values": {"plasma_frequency_eV": 4.13, "rms_fermi_velocity_1e5_m_per_s": 5.13, "resistivity_times_mean_free_path_1e-16_ohm_m2": 16.1, "lowest_plasma_frequency_eV": 3.79, "highest_plasma_frequency_eV": 4.73, "resistivity_times_mean_free_path_along_best_axis_1e-16_ohm_m2": 13.7, "resistivity_times_mean_free_path_along_worst_axis_1e-16_ohm_m2": 17.6}, "structure": {"cell": {"a": 7.184, "c": 4.498}, "sites": [["Sc", "2a", 0, 0, 0], ["Hf", "8h", 0.1897, 0.3897, 0], ["N", "8h", 0.0994, 0.6976, 0]], "relaxed_in": "r²SCAN", "starting_structure": "a calculated one from the Alexandria database"}, "ground_state": {"method": "r²SCAN", "program": "dft", "energy_above_hull_meV_per_atom": 77, "magnetic_order": "none"}, "notes_on_the_results": {"notes": ["The plasma frequency is 3.79 eV in the ab plane and 4.73 along c, with a root mean square of 4.13.", "The resistivity times λ is 17.6 × 10⁻¹⁶ Ω m² in the ab plane and 13.7 along c, with a harmonic mean of 16.1."]}, "run_times": {"this_property": ["r²SCAN single point with band energies (9 atoms, 384 k-points, bands at 112 k-points): 18 s on 4 vCPUs (AMD EPYC).", "r²SCAN single point with band energies, 4 runs (9 atoms, 384 k-points): from 8 s (bands at 320 k-points) to 10 s (bands at 644 k-points) on 16 vCPUs (AMD EPYC), summing to 36 s.", "BoltzTraP2, band interpolation and Boltzmann transport, 3 runs (9 atoms): from 5 s (5 bands, 282 irreducible k-points) to 8 s (5 bands, 644 irreducible k-points) on 4 vCPUs (AMD EPYC), summing to 19 s.", "Together these used 12 vCPU-minutes."]}}